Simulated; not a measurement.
{"formula": "MgCd3Te4", "space_group": "Amm2", "property": "point defect", "of": {"defect": "Cd on Te's site", "site": ["Te", "4d", 0, 0.247, 0.8752]}, "method": {"name": "HSE06 supercell at one k-point, with the atoms held where r²SCAN+rVV10 left them after a search in PBEsol, and corrected for its size", "program": "VASP 6.6.1, with our DFT code for the band gap and the permittivities, and pydefect 0.10.1 for the correction", "known_error": "This sort of defect wasn't checked systematically, but donors' levels deeper than 0.1 eV were 0.3 eV from measured ones on average, and anion vacancies' 0.5 eV."}, "notes": ["Only the nearest neighbours are listed, so longer bonds may be left out.", "The remaining notes are on the crystal's structure and ground state.", "The gap in r²SCAN+rVV10 is typically 20 to 30% too narrow, by our tests.", "With spin–orbit coupling a gap in r²SCAN+rVV10 is usually too narrow, so it needn't be nearer the real one than the gap without."], "caution": "Some of these results are doubtful; see the notes after them.", "structure": {"cell": {"a": 4.596, "b": 9.184, "c": 12.992}, "sites": [["Mg", "2a", 0, 0, 0], ["Cd", "2a", 0, 0, 0.498], ["Cd", "4e", 0.5, 0.2488, 0.249], ["Te", "2b", 0.5, 0, 0.1212], ["Te", "2b", 0.5, 0, 0.6239], ["Te", "4d", 0, 0.247, 0.8752]], "relaxed_in": "r²SCAN+rVV10", "starting_structure": "a calculated one, made by putting other elements into a structure from the Materials Project or the Crystallography Open Database and relaxing it with the learned potential PET-OMat"}, "values": {"host_band_gap_eV": 1.92, "stable_charges": [2, 0, -1], "further_charges_may_be_stable": true, "transition_levels": [{"charges": "+2/0", "above_valence_band_eV": 1.18, "below_conduction_band_eV": 0.73}, {"charges": "0/-1", "above_valence_band_eV": 1.87, "below_conduction_band_eV": 0.05}]}, "ground_state": {"method": "r²SCAN+rVV10", "program": "our DFT code", "energy_above_hull_meV_per_atom": 2, "magnetic_order": "none"}, "notes_on_the_results": {"notes": ["Charges from +2 to −4 were calculated, in a supercell of 48 atoms whose images lie 12.2 Å apart. There, at one mean-value k-point, away from Γ, VASP relaxed 22 defect structures with PBEsol, and then, with r²SCAN+rVV10, the best at each charge that the defect held. A relaxation stops, often at its first step in the second functional, once it is predicted to gain under 4 meV more in the first or 8 meV in the second, and that gain is counted. One that runs out of steps may have up to 50 meV left. The size correction (after Kumagai and Oba) uses a static permittivity of 9.5. Of three sites it is on the one that is lowest at a charge of −4, by 0.34 and 0.57 eV in PBEsol. Its other charges were started only there, and on another site its levels may differ.", "VASP then ran HSE06 on five of the defect's structures and on the perfect cell, with the atoms held. Those are the states that were stable in r²SCAN or might become so, and the hybrid hasn't tested any other charge. The valence-band top is the perfect cell's highest level, moved by r²SCAN's step from its k-point to the true top, and the gap of 1.9 eV is HSE06's by our DFT code. These values leave out spin–orbit coupling, which narrows the ground state's gap by 0.25 eV.", "As the Fermi level rises through the gap, the defect's charge seems to go from +2 to 0, then −1. (+2/0) lies 1.18 eV above the valence-band top and 0.73 eV below the conduction-band bottom. It takes more than one electron at once, but there the charge +1 lies 0.02 eV higher, so near that a negative U isn't shown. (0/−1) lies 1.87 eV above the valence-band top and 0.05 eV below the conduction-band bottom.", "Counting from the valence-band top, the study from r²SCAN+rVV10's energies, in the same gap, has (+2/0) at 0.97 eV; (0/−1) at 1.77 eV.", "At a charge of −1, with one unpaired electron and 58% of the atoms' spin on two Cd and one Mg, it has 3 Cd at 2.72 to 2.89 Å and 1 Mg at 2.76 Å, where Te had 1 Mg at 2.79 Å and 3 Cd at 2.82 Å, and lies 0.4 Å off the site, and 2 Cd atoms have moved 1.0 Å off their sites. At a charge of 0, it has 3 Cd at 2.73 to 2.86 Å and 1 Mg at 2.98 Å, where Te had 1 Mg at 2.79 Å and 3 Cd at 2.82 Å, and 2 Cd atoms have moved 0.8 to 1.1 Å off their sites. At a charge of +2, it has 2 Cd at 3.04 to 3.11 Å, 1 Mg at 3.13 Å and 3 Te at 3.52 to 3.58 Å, where Te had 1 Mg at 2.79 Å and 3 Cd at 2.82 Å (of which 1 Cd is now 4.94 Å away), and lies 1.4 Å off the site.", "The study in r²SCAN has these doubts, which the hybrid hasn't tested. A separate search, for the crystal's doping limits, found this defect lower, with a formation energy at the valence-band top of 0.21 eV at a charge of +2, 1.21 eV at +1 and 3.80 eV at −1, though perhaps on another site. So a stable charge or a level may be missing or wrong here.", "The level (0/−1) lies so near the conduction-band bottom that the charge −1 may not be stable."]}, "run_times": {"this_property": ["Our DFT code, r²SCAN single point, 2 runs (8 atoms): 6 s (32 k-points) and 13 s (128 k-points) on 4 vCPUs (AMD EPYC).", "Our DFT code, r²SCAN single point with band energies, 3 runs (8 atoms): from 6 s (32 k-points, bands at 10 k-points) to 23 s (32 k-points, bands at 63 k-points) on 4 vCPUs, summing to 42 s.", "Our DFT code, HSE06 single point with band energies (8 atoms, 45 k-points, bands at 1 k-point): 48 s on 16 vCPUs (AMD EPYC).", "Our DFT code, r²SCAN DFPT Γ-point phonons, permittivity and Born charges with their ground state (8 atoms, 54 k-points, 250-point k-mesh for the density and further k-points of its own for the field's response): 3.9 min on 4 vCPUs (AMD EPYC 9R45).", "pydefect, finite-size charge corrections, 28 runs: 2 to 3 s each on 4 vCPUs, summing to 63 s.", "Its runs, timed or not, include those on the perfect crystal, and the semilocal search for the defect's structures."]}}